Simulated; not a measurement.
{"formula": "CsGeB3O7", "space_group": "Pna2_1", "property": "infrared spectrum", "method": {"name": "r²SCAN, from the harmonic vibrations at Γ and the Born charges", "program": "dft", "known_error": "In our tests of r²SCAN on 200 measured infrared and Raman lines of 41 crystals, half of the frequencies were within 1.6% and nine in ten within 7%, soft ones worst, but no intensity was compared with a measurement."}, "notes": ["By symmetry, the optical modes are 36A2, seen in Raman spectra alone; and 35A1 + 35B1 + 35B2, seen in both Raman and infrared spectra.", "Only a few kinds of bond are examined in naming a mode's motion, so it may also stretch others.", "The lines are at their harmonic, transverse frequencies. Stability away from Γ wasn't calculated. Intensities are areas, averaged over directions and for a mole of the formula as it's written. A relative one has the largest as 100, and is null where symmetry forbids the line. Brackets give the direction of the field that is absorbed. Only the main shares of the kinetic energy are given.", "The remaining notes are on the crystal's structure and ground state.", "The gap in r²SCAN is typically 20 to 30% too narrow, by our tests."], "structure": {"cell": {"a": 9.58, "b": 9.855, "c": 7.018}, "sites": [["Cs", "4a", 0.0035, 0.1723, 0], ["Ge", "4a", 0.2275, 0.3891, 0.4876], ["B", "4a", 0.0411, 0.718, 0.9531], ["B", "4a", 0.1517, 0.5644, 0.1919], ["B", "4a", 0.1733, 0.509, 0.8612], ["O", "4a", 0.0744, 0.6741, 0.1477], ["O", "4a", 0.0932, 0.6159, 0.8129], ["O", "4a", 0.1043, 0.8507, 0.9147], ["O", "4a", 0.1095, 0.2625, 0.4307], ["O", "4a", 0.1856, 0.5459, 0.3802], ["O", "4a", 0.1997, 0.4767, 0.0523], ["O", "4a", 0.2356, 0.4222, 0.7346]], "relaxed_in": "r²SCAN", "starting_structure": "a measured one from the Crystallography Open Database"}, "values": {"infrared_active_lines": 105, "strongest_line_cm-1": 1217, "its_intensity_km_per_mol": 2379, "total_intensity_km_per_mol": 9204, "highest_polar_longitudinal_frequency_cm-1": 1523, "lines": [{"frequency_cm-1": 40, "symmetry": "B2 (∥ b)", "relative_intensity": 0, "raman_active": true, "kinetic_energy": "Cs 50%, O 31%"}, {"frequency_cm-1": 42, "symmetry": "A1 (∥ c)", "relative_intensity": 0, "raman_active": true, "kinetic_energy": "Cs 99%"}, {"frequency_cm-1": 47, "symmetry": "B1 (∥ a)", "relative_intensity": 0, "raman_active": true, "kinetic_energy": "Cs 90%"}, {"frequency_cm-1": 50, "symmetry": "A2", "relative_intensity": null, "raman_active": true, "kinetic_energy": "Cs 96%"}, {"frequency_cm-1": 52, "symmetry": "B2 (∥ b)", "relative_intensity": 0, "raman_active": true, "kinetic_energy": "Cs 85%"}, {"frequency_cm-1": 55, "symmetry": "A1 (∥ c)", "relative_intensity": 0, "raman_active": true, "kinetic_energy": "Cs 75%"}, {"frequency_cm-1": 59, "symmetry": "A2", "relative_intensity": null, "raman_active": true, "kinetic_energy": "Cs 73%"}, {"frequency_cm-1": 62, "symmetry": "A2", "relative_intensity": null, "raman_active": true, "kinetic_energy": "Cs 97%"}, {"frequency_cm-1": 66, "symmetry": "B1 (∥ a)", "relative_intensity": 0, "raman_active": true, "kinetic_energy": "Cs 69%, O 17%"}, {"frequency_cm-1": 69, "symmetry": "A1 (∥ c)", "relative_intensity": 0, "raman_active": true, "kinetic_energy": "O 42%, Ge 28%, Cs 25%"}, {"frequency_cm-1": 70, "symmetry": "B1 (∥ a)", "relative_intensity": 0, "raman_active": true, "kinetic_energy": "Cs 97%"}, {"frequency_cm-1": 72, "symmetry": "B2 (∥ b)", "relative_intensity": 0, "raman_active": true, "kinetic_energy": "Cs 75%"}, {"frequency_cm-1": 82, "symmetry": "A2", "relative_intensity": null, "raman_active": true, "kinetic_energy": "O 39%, Cs 28%, Ge 24%"}, {"frequency_cm-1": 85, "symmetry": "B1 (∥ a)", "relative_intensity": 0, "raman_active": true, "kinetic_energy": "O 64%, Ge 19%"}, {"frequency_cm-1": 88, "symmetry": "A1 (∥ c)", "relative_intensity": 0, "raman_active": true, "kinetic_energy": "Cs 59%, O 20%, Ge 15%"}, {"frequency_cm-1": 95, "symmetry": "B2 (∥ b)", "relative_intensity": 0, "raman_active": true, "kinetic_energy": "Cs 46%, O 30%, Ge 17%"}, {"frequency_cm-1": 110, "symmetry": "A2", "relative_intensity": null, "raman_active": true, "kinetic_energy": "O 77%"}, {"frequency_cm-1": 114, "symmetry": "A1 (∥ c)", "relative_intensity": 0, "raman_active": true, "kinetic_energy": "O 75%, B 18%", "motion": "shifts B₃O₇ groups"}, {"frequency_cm-1": 115, "symmetry": "B1 (∥ a)", "relative_intensity": 0, "raman_active": true, "kinetic_energy": "O 82%", "motion": "turns B₃O₇ groups"}, {"frequency_cm-1": 121, "symmetry": "B2 (∥ b)", "relative_intensity": 0, "raman_active": true, "kinetic_energy": "O 73%, B 18%"}, {"frequency_cm-1": 121, "symmetry": "B1 (∥ a)", "relative_intensity": 0, "raman_active": true, "kinetic_energy": "O 74%"}, {"frequency_cm-1": 121, "symmetry": "A1 (∥ c)", "relative_intensity": 0, "raman_active": true, "kinetic_energy": "O 68%, B 20%"}, {"frequency_cm-1": 128, "symmetry": "B2 (∥ b)", "relative_intensity": 0, "raman_active": true, "kinetic_energy": "O 84%", "motion": "turns B₃O₇ groups"}, {"frequency_cm-1": 131, "symmetry": "A2", "relative_intensity": null, "raman_active": true, "kinetic_energy": "O 75%, B 17%"}, {"frequency_cm-1": 135, "symmetry": "A2", "relative_intensity": null, "raman_active": true, "kinetic_energy": "O 72%, Ge 16%"}, {"frequency_cm-1": 145, "symmetry": "A1 (∥ c)", "relative_intensity": 0, "raman_active": true, "kinetic_energy": "O 96%", "motion": "bends B₃O₇ groups"}, {"frequency_cm-1": 146, "symmetry": "B1 (∥ a)", "relative_intensity": 0, "raman_active": true, "kinetic_energy": "O 58%, Ge 35%"}, {"frequency_cm-1": 160, "symmetry": "B2 (∥ b)", "relative_intensity": 0, "raman_active": true, "kinetic_energy": "O 87%", "motion": "bends B₃O₇ groups"}, {"frequency_cm-1": 161, "symmetry": "A2", "relative_intensity": null, "raman_active": true, "kinetic_energy": "O 80%"}, {"frequency_cm-1": 164, "symmetry": "A1 (∥ c)", "relative_intensity": 0, "raman_active": true, "kinetic_energy": "O 80%, Ge 17%", "motion": "bends B₃O₇ groups"}, {"frequency_cm-1": 171, "symmetry": "A2", "relative_intensity": null, "raman_active": true, "kinetic_energy": "O 78%, Ge 21%", "motion": "bends B₃O₇ groups"}, {"frequency_cm-1": 179, "symmetry": "B1 (∥ a)", "relative_intensity": 0, "raman_active": true, "kinetic_energy": "O 78%"}, {"frequency_cm-1": 180, "symmetry": "B2 (∥ b)", "relative_intensity": 0, "raman_active": true, "kinetic_energy": "O 87%", "motion": "bends B₃O₇ groups"}, {"frequency_cm-1": 182, "symmetry": "A2", "relative_intensity": null, "raman_active": true, "kinetic_energy": "O 64%, Ge 25%"}, {"frequency_cm-1": 185, "symmetry": "A1 (∥ c)", "relative_intensity": 0, "raman_active": true, "kinetic_energy": "O 87%", "motion": "turns B₃O₇ groups"}, {"frequency_cm-1": 195, "symmetry": "B1 (∥ a)", "relative_intensity": 0, "raman_active": true, "kinetic_energy": "O 85%"}, {"frequency_cm-1": 201, "symmetry": "B2 (∥ b)", "relative_intensity": 0, "raman_active": true, "kinetic_energy": "O 81%, Ge 16%", "motion": "bends B₃O₇ groups"}, {"frequency_cm-1": 216, "symmetry": "A1 (∥ c)", "relative_intensity": 0, "raman_active": true, "kinetic_energy": "O 59%, Ge 34%"}, {"frequency_cm-1": 218, "symmetry": "B2 (∥ b)", "relative_intensity": 1, "raman_active": true, "kinetic_energy": "O 73%, Ge 18%"}, {"frequency_cm-1": 223, "symmetry": "A2", "relative_intensity": null, "raman_active": true, "kinetic_energy": "O 90%"}, {"frequency_cm-1": 228, "symmetry": "B1 (∥ a)", "relative_intensity": 0, "raman_active": true, "kinetic_energy": "O 81%"}, {"frequency_cm-1": 234, "symmetry": "A1 (∥ c)", "relative_intensity": 0, "raman_active": true, "kinetic_energy": "O 70%, Ge 25%"}, {"frequency_cm-1": 254, "symmetry": "B1 (∥ a)", "relative_intensity": 4, "raman_active": true, "kinetic_energy": "O 70%, Ge 20%"}, {"frequency_cm-1": 270, "symmetry": "B1 (∥ a)", "relative_intensity": 0, "raman_active": true, "kinetic_energy": "O 49%, Ge 46%"}, {"frequency_cm-1": 277, "symmetry": "A2", "relative_intensity": null, "raman_active": true, "kinetic_energy": "O 53%, Ge 41%"}, {"frequency_cm-1": 284, "symmetry": "B2 (∥ b)", "relative_intensity": 0, "raman_active": true, "kinetic_energy": "O 56%, Ge 33%"}, {"frequency_cm-1": 289, "symmetry": "B2 (∥ b)", "relative_intensity": 0, "raman_active": true, "kinetic_energy": "Ge 60%, O 35%"}, {"frequency_cm-1": 300, "symmetry": "A2", "relative_intensity": null, "raman_active": true, "kinetic_energy": "Ge 47%, O 45%"}, {"frequency_cm-1": 300, "symmetry": "A1 (∥ c)", "relative_intensity": 7, "raman_active": true, "kinetic_energy": "O 47%, Ge 43%"}, {"frequency_cm-1": 320, "symmetry": "A2", "relative_intensity": null, "raman_active": true, "kinetic_energy": "O 65%, Ge 29%"}, {"frequency_cm-1": 321, "symmetry": "A1 (∥ c)", "relative_intensity": 0, "raman_active": true, "kinetic_energy": "O 67%, Ge 23%"}, {"frequency_cm-1": 321, "symmetry": "B2 (∥ b)", "relative_intensity": 0, "raman_active": true, "kinetic_energy": "O 67%, Ge 22%"}, {"frequency_cm-1": 341, "symmetry": "B1 (∥ a)", "relative_intensity": 0, "raman_active": true, "kinetic_energy": "O 67%, Ge 23%"}, {"frequency_cm-1": 377, "symmetry": "B2 (∥ b)", "relative_intensity": 0, "raman_active": true, "kinetic_energy": "O 93%", "motion": "bends B₃O₇ groups"}, {"frequency_cm-1": 381, "symmetry": "A1 (∥ c)", "relative_intensity": 0, "raman_active": true, "kinetic_energy": "O 95%", "motion": "bends B₃O₇ groups"}, {"frequency_cm-1": 381, "symmetry": "B1 (∥ a)", "relative_intensity": 1, "raman_active": true, "kinetic_energy": "O 91%", "motion": "bends B₃O₇ groups"}, {"frequency_cm-1": 391, "symmetry": "A2", "relative_intensity": null, "raman_active": true, "kinetic_energy": "O 94%", "motion": "bends B₃O₇ groups"}, {"frequency_cm-1": 407, "symmetry": "B1 (∥ a)", "relative_intensity": 0, "raman_active": true, "kinetic_energy": "O 91%", "motion": "bends B₃O₇ groups"}, {"frequency_cm-1": 416, "symmetry": "A2", "relative_intensity": null, "raman_active": true, "kinetic_energy": "O 88%", "motion": "bends B₃O₇ groups"}, {"frequency_cm-1": 425, "symmetry": "B2 (∥ b)", "relative_intensity": 0, "raman_active": true, "kinetic_energy": "O 90%", "motion": "bends B₃O₇ groups"}, {"frequency_cm-1": 426, "symmetry": "A1 (∥ c)", "relative_intensity": 0, "raman_active": true, "kinetic_energy": "O 88%", "motion": "bends B₃O₇ groups"}, {"frequency_cm-1": 439, "symmetry": "B1 (∥ a)", "relative_intensity": 0, "raman_active": true, "kinetic_energy": "O 78%", "motion": "bends B₃O₇ groups"}, {"frequency_cm-1": 439, "symmetry": "A1 (∥ c)", "relative_intensity": 2, "raman_active": true, "kinetic_energy": "O 86%", "motion": "bends B₃O₇ groups"}, {"frequency_cm-1": 451, "symmetry": "A2", "relative_intensity": null, "raman_active": true, "kinetic_energy": "O 78%, B 18%", "motion": "bends B₃O₇ groups"}, {"frequency_cm-1": 454, "symmetry": "B2 (∥ b)", "relative_intensity": 0, "raman_active": true, "kinetic_energy": "O 75%, B 16%", "motion": "bends B₃O₇ groups"}, {"frequency_cm-1": 470, "symmetry": "B2 (∥ b)", "relative_intensity": 2, "raman_active": true, "kinetic_energy": "O 84%", "motion": "bends B₃O₇ groups"}, {"frequency_cm-1": 473, "symmetry": "A1 (∥ c)", "relative_intensity": 0, "raman_active": true, "kinetic_energy": "O 84%", "motion": "bends B₃O₇ groups"}, {"frequency_cm-1": 475, "symmetry": "A2", "relative_intensity": null, "raman_active": true, "kinetic_energy": "O 86%", "motion": "bends B₃O₇ groups"}, {"frequency_cm-1": 476, "symmetry": "B1 (∥ a)", "relative_intensity": 0, "raman_active": true, "kinetic_energy": "O 81%", "motion": "bends B₃O₇ groups"}, {"frequency_cm-1": 553, "symmetry": "A2", "relative_intensity": null, "raman_active": true, "kinetic_energy": "O 88%", "motion": "bends B₃O₇ groups"}, {"frequency_cm-1": 556, "symmetry": "B2 (∥ b)", "relative_intensity": 0, "raman_active": true, "kinetic_energy": "O 93%", "motion": "bends B₃O₇ groups"}, {"frequency_cm-1": 576, "symmetry": "B1 (∥ a)", "relative_intensity": 0, "raman_active": true, "kinetic_energy": "O 85%", "motion": "bends B₃O₇ groups"}, {"frequency_cm-1": 577, "symmetry": "A1 (∥ c)", "relative_intensity": 0, "raman_active": true, "kinetic_energy": "O 88%", "motion": "bends B₃O₇ groups"}, {"frequency_cm-1": 598, "symmetry": "A1 (∥ c)", "relative_intensity": 0, "raman_active": true, "kinetic_energy": "O 68%, B 31%", "motion": "bends B₃O₇ groups"}, {"frequency_cm-1": 603, "symmetry": "B2 (∥ b)", "relative_intensity": 0, "raman_active": true, "kinetic_energy": "O 68%, B 31%", "motion": "bends B₃O₇ groups"}, {"frequency_cm-1": 606, "symmetry": "A2", "relative_intensity": null, "raman_active": true, "kinetic_energy": "O 68%, B 29%", "motion": "bends B₃O₇ groups"}, {"frequency_cm-1": 611, "symmetry": "B1 (∥ a)", "relative_intensity": 0, "raman_active": true, "kinetic_energy": "O 71%, B 27%", "motion": "bends B₃O₇ groups"}, {"frequency_cm-1": 636, "symmetry": "A2", "relative_intensity": null, "raman_active": true, "kinetic_energy": "B 67%, O 30%", "motion": "bends B₃O₇ groups"}, {"frequency_cm-1": 637, "symmetry": "A1 (∥ c)", "relative_intensity": 0, "raman_active": true, "kinetic_energy": "B 68%, O 28%", "motion": "bends B₃O₇ groups"}, {"frequency_cm-1": 650, "symmetry": "B1 (∥ a)", "relative_intensity": 0, "raman_active": true, "kinetic_energy": "B 49%, O 44%", "motion": "bends B₃O₇ groups"}, {"frequency_cm-1": 653, "symmetry": "B2 (∥ b)", "relative_intensity": 0, "raman_active": true, "kinetic_energy": "B 46%, O 45%", "motion": "bends B₃O₇ groups"}, {"frequency_cm-1": 673, "symmetry": "B2 (∥ b)", "relative_intensity": 0, "raman_active": true, "kinetic_energy": "B 61%, O 38%", "motion": "bends B₃O₇ groups"}, {"frequency_cm-1": 677, "symmetry": "A1 (∥ c)", "relative_intensity": 2, "raman_active": true, "kinetic_energy": "O 59%, B 32%", "motion": "bends B₃O₇ groups"}, {"frequency_cm-1": 678, "symmetry": "B1 (∥ a)", "relative_intensity": 1, "raman_active": true, "kinetic_energy": "B 57%, O 41%", "motion": "bends B₃O₇ groups"}, {"frequency_cm-1": 678, "symmetry": "A2", "relative_intensity": null, "raman_active": true, "kinetic_energy": "O 58%, B 34%", "motion": "bends B₃O₇ groups"}, {"frequency_cm-1": 684, "symmetry": "B2 (∥ b)", "relative_intensity": 3, "raman_active": true, "kinetic_energy": "O 53%, B 43%", "motion": "bends B₃O₇ groups"}, {"frequency_cm-1": 687, "symmetry": "B1 (∥ a)", "relative_intensity": 0, "raman_active": true, "kinetic_energy": "O 76%, B 22%", "motion": "bends B₃O₇ groups"}, {"frequency_cm-1": 692, "symmetry": "A2", "relative_intensity": null, "raman_active": true, "kinetic_energy": "O 75%, B 21%", "motion": "bends B₃O₇ groups"}, {"frequency_cm-1": 694, "symmetry": "A1 (∥ c)", "relative_intensity": 1, "raman_active": true, "kinetic_energy": "O 68%, B 27%", "motion": "bends B₃O₇ groups"}, {"frequency_cm-1": 705, "symmetry": "A2", "relative_intensity": null, "raman_active": true, "kinetic_energy": "B 48%, O 48%", "motion": "bends B₃O₇ groups"}, {"frequency_cm-1": 706, "symmetry": "B1 (∥ a)", "relative_intensity": 9, "raman_active": true, "kinetic_energy": "B 54%, O 44%", "motion": "bends B₃O₇ groups"}, {"frequency_cm-1": 708, "symmetry": "B2 (∥ b)", "relative_intensity": 2, "raman_active": true, "kinetic_energy": "O 65%, B 34%", "motion": "bends B₃O₇ groups"}, {"frequency_cm-1": 714, "symmetry": "A1 (∥ c)", "relative_intensity": 0, "raman_active": true, "kinetic_energy": "B 50%, O 46%", "motion": "bends B₃O₇ groups"}, {"frequency_cm-1": 725, "symmetry": "B2 (∥ b)", "relative_intensity": 2, "raman_active": true, "kinetic_energy": "O 72%, B 17%", "motion": "stretches Ge–O"}, {"frequency_cm-1": 739, "symmetry": "A2", "relative_intensity": null, "raman_active": true, "kinetic_energy": "O 62%, B 30%", "motion": "bends B₃O₇ groups"}, {"frequency_cm-1": 752, "symmetry": "B1 (∥ a)", "relative_intensity": 6, "raman_active": true, "kinetic_energy": "O 69%, Ge 20%", "motion": "stretches Ge–O"}, {"frequency_cm-1": 754, "symmetry": "A1 (∥ c)", "relative_intensity": 0, "raman_active": true, "kinetic_energy": "O 66%, Ge 21%", "motion": "stretches Ge–O"}, {"frequency_cm-1": 763, "symmetry": "B1 (∥ a)", "relative_intensity": 2, "raman_active": true, "kinetic_energy": "O 90%"}, {"frequency_cm-1": 766, "symmetry": "A2", "relative_intensity": null, "raman_active": true, "kinetic_energy": "O 89%", "motion": "bends B₃O₇ groups"}, {"frequency_cm-1": 767, "symmetry": "B2 (∥ b)", "relative_intensity": 0, "raman_active": true, "kinetic_energy": "O 88%", "motion": "bends B₃O₇ groups"}, {"frequency_cm-1": 771, "symmetry": "A1 (∥ c)", "relative_intensity": 0, "raman_active": true, "kinetic_energy": "O 88%", "motion": "bends B₃O₇ groups"}, {"frequency_cm-1": 845, "symmetry": "A1 (∥ c)", "relative_intensity": 0, "raman_active": true, "kinetic_energy": "O 69%, B 30%", "motion": "bends B₃O₇ groups"}, {"frequency_cm-1": 871, "symmetry": "B2 (∥ b)", "relative_intensity": 24, "raman_active": true, "kinetic_energy": "O 63%, B 30%", "motion": "stretches Ge–O"}, {"frequency_cm-1": 875, "symmetry": "A2", "relative_intensity": null, "raman_active": true, "kinetic_energy": "O 70%, B 24%", "motion": "bends B₃O₇ groups"}, {"frequency_cm-1": 878, "symmetry": "B1 (∥ a)", "relative_intensity": 1, "raman_active": true, "kinetic_energy": "O 71%, B 20%", "motion": "bends B₃O₇ groups"}, {"frequency_cm-1": 898, "symmetry": "A1 (∥ c)", "relative_intensity": 29, "raman_active": true, "kinetic_energy": "B 57%, O 43%", "motion": "stretches B–O"}, {"frequency_cm-1": 901, "symmetry": "A2", "relative_intensity": null, "raman_active": true, "kinetic_energy": "B 57%, O 42%", "motion": "stretches B–O"}, {"frequency_cm-1": 902, "symmetry": "B2 (∥ b)", "relative_intensity": 2, "raman_active": true, "kinetic_energy": "B 54%, O 45%", "motion": "stretches B–O"}, {"frequency_cm-1": 904, "symmetry": "B1 (∥ a)", "relative_intensity": 0, "raman_active": true, "kinetic_energy": "B 54%, O 46%", "motion": "stretches B–O"}, {"frequency_cm-1": 941, "symmetry": "B2 (∥ b)", "relative_intensity": 18, "raman_active": true, "kinetic_energy": "O 81%", "motion": "stretches B–O"}, {"frequency_cm-1": 943, "symmetry": "A1 (∥ c)", "relative_intensity": 0, "raman_active": true, "kinetic_energy": "O 85%", "motion": "stretches B–O symmetrically"}, {"frequency_cm-1": 955, "symmetry": "A2", "relative_intensity": null, "raman_active": true, "kinetic_energy": "O 83%", "motion": "stretches B–O"}, {"frequency_cm-1": 958, "symmetry": "B1 (∥ a)", "relative_intensity": 36, "raman_active": true, "kinetic_energy": "B 57%, O 42%", "motion": "stretches B–O antisymmetrically"}, {"frequency_cm-1": 962, "symmetry": "A1 (∥ c)", "relative_intensity": 0, "raman_active": true, "kinetic_energy": "B 77%, O 23%", "motion": "stretches B–O antisymmetrically"}, {"frequency_cm-1": 969, "symmetry": "B1 (∥ a)", "relative_intensity": 8, "raman_active": true, "kinetic_energy": "O 70%, B 30%", "motion": "stretches B–O"}, {"frequency_cm-1": 1008, "symmetry": "B2 (∥ b)", "relative_intensity": 13, "raman_active": true, "kinetic_energy": "O 55%, B 45%", "motion": "stretches B–O"}, {"frequency_cm-1": 1029, "symmetry": "B1 (∥ a)", "relative_intensity": 4, "raman_active": true, "kinetic_energy": "B 53%, O 47%", "motion": "stretches B–O"}, {"frequency_cm-1": 1031, "symmetry": "A1 (∥ c)", "relative_intensity": 4, "raman_active": true, "kinetic_energy": "O 54%, B 45%", "motion": "stretches B–O"}, {"frequency_cm-1": 1033, "symmetry": "A2", "relative_intensity": null, "raman_active": true, "kinetic_energy": "B 50%, O 49%", "motion": "stretches B–O"}, {"frequency_cm-1": 1045, "symmetry": "A2", "relative_intensity": null, "raman_active": true, "kinetic_energy": "B 65%, O 35%", "motion": "stretches B–O antisymmetrically"}, {"frequency_cm-1": 1066, "symmetry": "B2 (∥ b)", "relative_intensity": 3, "raman_active": true, "kinetic_energy": "B 51%, O 49%", "motion": "stretches B–O antisymmetrically"}, {"frequency_cm-1": 1078, "symmetry": "A1 (∥ c)", "relative_intensity": 0, "raman_active": true, "kinetic_energy": "O 82%, B 18%", "motion": "stretches B–O"}, {"frequency_cm-1": 1080, "symmetry": "A2", "relative_intensity": null, "raman_active": true, "kinetic_energy": "O 78%, B 21%", "motion": "stretches B–O"}, {"frequency_cm-1": 1087, "symmetry": "B1 (∥ a)", "relative_intensity": 0, "raman_active": true, "kinetic_energy": "O 77%, B 23%", "motion": "stretches B–O"}, {"frequency_cm-1": 1088, "symmetry": "B2 (∥ b)", "relative_intensity": 0, "raman_active": true, "kinetic_energy": "O 66%, B 34%", "motion": "stretches B–O"}, {"frequency_cm-1": 1217, "symmetry": "A1 (∥ c)", "relative_intensity": 100, "raman_active": true, "kinetic_energy": "B 62%, O 37%", "motion": "stretches B–O antisymmetrically"}, {"frequency_cm-1": 1225, "symmetry": "A2", "relative_intensity": null, "raman_active": true, "kinetic_energy": "B 62%, O 37%", "motion": "stretches B–O antisymmetrically"}, {"frequency_cm-1": 1228, "symmetry": "B2 (∥ b)", "relative_intensity": 2, "raman_active": true, "kinetic_energy": "B 63%, O 37%", "motion": "stretches B–O"}, {"frequency_cm-1": 1238, "symmetry": "B1 (∥ a)", "relative_intensity": 0, "raman_active": true, "kinetic_energy": "B 63%, O 37%", "motion": "stretches B–O"}, {"frequency_cm-1": 1350, "symmetry": "A1 (∥ c)", "relative_intensity": 10, "raman_active": true, "kinetic_energy": "B 73%, O 27%", "motion": "stretches B–O"}, {"frequency_cm-1": 1353, "symmetry": "A2", "relative_intensity": null, "raman_active": true, "kinetic_energy": "B 73%, O 27%", "motion": "stretches B–O"}, {"frequency_cm-1": 1357, "symmetry": "B2 (∥ b)", "relative_intensity": 1, "raman_active": true, "kinetic_energy": "B 74%, O 26%", "motion": "stretches B–O"}, {"frequency_cm-1": 1362, "symmetry": "B1 (∥ a)", "relative_intensity": 0, "raman_active": true, "kinetic_energy": "B 74%, O 26%", "motion": "stretches B–O"}, {"frequency_cm-1": 1372, "symmetry": "B1 (∥ a)", "relative_intensity": 0, "raman_active": true, "kinetic_energy": "B 71%, O 29%", "motion": "stretches B–O"}, {"frequency_cm-1": 1377, "symmetry": "B2 (∥ b)", "relative_intensity": 0, "raman_active": true, "kinetic_energy": "B 70%, O 30%", "motion": "stretches B–O"}, {"frequency_cm-1": 1380, "symmetry": "A2", "relative_intensity": null, "raman_active": true, "kinetic_energy": "B 70%, O 30%", "motion": "stretches B–O"}, {"frequency_cm-1": 1385, "symmetry": "A1 (∥ c)", "relative_intensity": 6, "raman_active": true, "kinetic_energy": "B 70%, O 30%", "motion": "stretches B–O"}, {"frequency_cm-1": 1429, "symmetry": "A1 (∥ c)", "relative_intensity": 0, "raman_active": true, "kinetic_energy": "B 72%, O 28%", "motion": "stretches B–O"}, {"frequency_cm-1": 1459, "symmetry": "B2 (∥ b)", "relative_intensity": 44, "raman_active": true, "kinetic_energy": "B 71%, O 29%", "motion": "stretches B–O"}, {"frequency_cm-1": 1459, "symmetry": "A2", "relative_intensity": null, "raman_active": true, "kinetic_energy": "B 71%, O 29%", "motion": "stretches B–O"}, {"frequency_cm-1": 1499, "symmetry": "B1 (∥ a)", "relative_intensity": 21, "raman_active": true, "kinetic_energy": "B 70%, O 30%", "motion": "stretches B–O"}]}, "ground_state": {"method": "r²SCAN", "program": "dft", "energy_above_hull_meV_per_atom": 0, "magnetic_order": "none"}, "notes_on_the_results": {"notes": ["The Born charges, as means over directions and each element's atoms, are 1.36 for Cs, 3.25 for Ge, 2.23 for B and −1.61 for O. A line's dipole needn't follow from the mean Born charges, since their principal values run from 0.81 to 3.28 for B and from −3.04 to −0.61 for O."]}, "run_times": {"this_property": ["r²SCAN DFPT Γ-point phonons, permittivity and Born charges with their ground state (48 atoms, 16 k-points, further k-points of its own for the field's response): 3.9 min on 16 vCPUs (Intel Xeon)."]}}